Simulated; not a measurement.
{"formula": "KNaCuSi4O10", "space_group": "P-1", "property": "lattice thermal conductivity", "of": {"temperature_K": 300}, "method": {"name": "the phonons' Boltzmann equation by relaxation times, with three-phonon and isotope scattering but none by spins, and wave-like tunnelling between branches, on forces from r²SCAN", "program": "The DFT code and phono3py 4.13, with our own scripts for the force constants", "known_error": "In our tests near 300 K, some in PBEsol, crystals that were too anharmonic for this method or had imaginary modes came out at 0.3 to 4 times the measured value."}, "notes": ["The forces are those of the ferromagnetic state that was calculated, at 0 K. Heat that the spins carry is left out, and so is their scattering of phonons. That scattering would lower the lattice's part, above all where the spins are disordered. In our test at 300 K, MnF₂, MnO and MnTe, and NiO and Fe₂O₃ with a U, came out at 0.7 to 1.4 times their measured conductivities, but Cr₂O₃ at 3.4 times.", "An element's sites are numbered in the order in which the structure lists them.", "Wavevectors q are in the reciprocal axes of the conventional cell.", "The remaining notes are on the crystal's structure and ground state.", "r²SCAN can choose the wrong magnetic order, or give one to a crystal that really has none."], "caution": "Some of these results are doubtful; see the notes after them.", "values": {"conductivity_W_per_m_K": null}, "structure": {"cell": {"a": 6.975, "b": 7.976, "c": 9.788, "alpha": 105.4, "beta": 99.36, "gamma": 114.07}, "sites": [["K", "2i", 0.1744, 0.2942, 0.4976], ["Na", "2i", 0.1653, 0.6255, 0.9084], ["Cu", "2i", 0.3307, 0.3665, 0.0866], ["Si", "2i", 0.0636, 0.8533, 0.223], ["Si", "2i", 0.3083, 0.6721, 0.357], ["Si", "2i", 0.3449, 0.1127, 0.7778], ["Si", "2i", 0.461, 0.7834, 0.7099], ["O", "2i", 0.055, 0.3044, 0.942], ["O", "2i", 0.0921, 0.066, 0.7057], ["O", "2i", 0.13, 0.7552, 0.3383], ["O", "2i", 0.2096, 0.453, 0.2428], ["O", "2i", 0.2819, 0.0526, 0.2433], ["O", "2i", 0.3253, 0.898, 0.7708], ["O", "2i", 0.3624, 0.6814, 0.528], ["O", "2i", 0.4216, 0.6079, 0.768], ["O", "2i", 0.462, 0.1688, 0.6533], ["O", "2i", 0.4646, 0.2828, 0.9374]], "relaxed_in": "r²SCAN", "starting_structure": "a measured one from the Crystallography Open Database"}, "ground_state": {"method": "r²SCAN", "program": "dft", "energy_above_hull_meV_per_atom": 1, "magnetic_order": "ferromagnetic", "kind_of_order_is_decided_in_this_method": false}, "notes_on_the_results": {"notes": ["The conductivity isn't settled, since the fitted force constants give imaginary phonons, among them one of 15i cm⁻¹ at q = (5/12, 1/4, −1/6) (in the Brillouin zone of P-1), with 67% of its kinetic energy on O (16% on O7 and 16% on O6) and 20% on Si, so the crystal may be unstable at 0 K in this method, though the error from the fit or the k-points can be as large in a soft mode.", "With the imaginary modes simply left out, phono3py gives 1.5 W/(m K) at 300 K, as a mean over directions, with principal values from 0.87 to 2.1. That is by relaxation times and tunnelling, and without four-phonon scattering. It may be far off, and counts as no value. In our test in DFT, five real crystals with modes of up to 110i cm⁻¹ came out at 0.3 to 1.9 times their measured conductivities.", "In its harmonic spectrum, by frozen waves, a mode at Γ or on the zone's boundary is too soft, beside the calculation's noise, to be sure of its frequency or that it's real.", "The remaining notes are on the crystal's structure and ground state.", "The magnetic order is undecided, since the lowest states are too close to rank with confidence.", "The gap depends on the order: in r²SCAN and on the same k-points, another state, with opposed spins and no net moment, has a gap that is 0.09 eV wider.", "Without a U, the gap in r²SCAN of a compound with moments on an open d shell can be several times too narrow."]}, "run_times": {"this_property": ["Drawing of randomly displaced supercells: 9 s on 4 vCPUs (AMD EPYC).", "r²SCAN single point, 146 runs (spin-polarised): from 8 s (102 atoms, 2 k-points) to 2.6 min (170 atoms, 4 k-points) on 16 vCPUs, summing to 84 min.", "PBEsol+U single point, 3 runs (34 atoms, spin-polarised): from 8 s (24 k-points) to 39 s (100 k-points) on 16 vCPUs (AMD EPYC), summing to 56 s.", "PBEsol+U search for the lowest filling of the orbitals (34 atoms, 8 k-points, spin-polarised, light settings): 3.4 min on 4 vCPUs (Intel Xeon).", "PBEsol+U relaxation (34 atoms, 24 k-points, spin-polarised, 7 steps): 49 s on 16 vCPUs (Intel Xeon).", "PBEsol+U single point with band energies, 3 runs (34 atoms, 100 k-points, spin-polarised): from 36 s (bands at 60 k-points) to 74 s (bands at 15 k-points) on 16 vCPUs, summing to 2.5 min.", "PBEsol+U DFPT permittivity and Born charges with their ground state (34 atoms, 48 k-points, further k-points of its own for the field's response, spin-polarised): 98 s on 16 vCPUs (AMD EPYC).", "phono3py, harmonic phonons, after a fit of force constants to given forces (34 atoms, 175 q-points): 27 min on 32 vCPUs (AMD EPYC).", "phono3py, phonon Boltzmann transport by relaxation times with three-phonon scattering, after a fit of force constants to given forces (34 atoms, 175 q-points): 87 min on 32 vCPUs (Intel Xeon).", "Together these used 85 vCPU-hours."]}}